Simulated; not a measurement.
{"formula": "RbZn2NpBr8", "space_group": "R-3", "property": "effective masses", "method": {"name": "r²SCAN+rVV10 without spin–orbit coupling or phonons, as the bare bands' conductivity masses, averaged over each edge's carriers at 300 K", "program": "The DFT code and BoltzTraP2 26.3.1"}, "notes": ["A carrier's mass is the harmonic mean over directions.", "The distance to the next band is the least at one k-point, among the states within 0.1 eV of the edge.", "A density-of-states mass is that of one band with both spins which would hold as many carriers.", "The moments are held in their order, which a real crystal may have lost at 300 K. Another order, even of nearly the same energy, can halve or double a heavy mass.", "Values are capped at 50 mₑ. A heavier mass is only rough, and the interpolation's noise can make it far too light.", "In reality an actinide's 5f bands are much changed by spin–orbit coupling and by correlation, which are left out, so the figures for any edge that is made of them are only a rough guide.", "Coordinates of k are in the reciprocal axes of the conventional cell.", "The remaining notes are on the crystal's structure and ground state.", "A partly filled 5f shell has several states in r²SCAN, and a calculation can end in one that is up to 0.1 eV per atom above the lowest, with another gap and another ranking of the magnetic orders.", "The ground state's moments on neptunium are the spins alone, without the orbital moments that spin–orbit coupling brings. The real moments on neptunium, and their order, may be quite different, or they may vanish.", "r²SCAN puts the filled 5f levels of neptunium too high and the empty ones too low, so the real gap may be much wider than r²SCAN's, as it was by 1.5 to 2 eV in our tests of three dioxides.", "r²SCAN+rVV10 can choose the wrong magnetic order, or give one to a crystal that really has none."], "caution": "Some of these results are doubtful; see the notes after them.", "structure": {"cell": {"a": 6.732, "c": 29.35}, "sites": [["Rb", "3a", 0, 0, 0], ["Zn", "6c", 0, 0, 0.2557], ["Np", "3b", 0, 0, 0.5], ["Br", "6c", 0, 0, 0.3346], ["Br", "18f", -0.0066, 0.3132, 0.1082]], "relaxed_in": "r²SCAN+rVV10", "starting_structure": "a calculated one from the Alexandria database"}, "values": {"electron_mass_mₑ": "over 50", "electron_masses_by_direction_mₑ": {"in the ab plane": "over 50", "along c": "over 50"}, "electron_density_of_states_mass_mₑ": 18, "effective_density_of_conduction_states_at_300_K_per_cm3": 1.9e+21, "conduction_bottom_at": "zone-boundary point k = (0, 0, 1.5)", "distance_to_the_next_conduction_band_of_its_spin_eV": 0.09, "distance_to_the_conduction_bottom_of_the_other_spin_eV": 0.8, "hole_mass_mₑ": "over 50", "hole_masses_by_direction_mₑ": {"in the ab plane": "over 50", "along c": "over 50"}, "hole_density_of_states_mass_mₑ": 17, "effective_density_of_valence_states_at_300_K_per_cm3": 1.8e+21, "valence_top_at": "Γ", "distance_to_the_next_valence_band_of_its_spin_eV": 0.07, "distance_to_the_valence_top_of_the_other_spin_eV": 0.93}, "ground_state": {"method": "r²SCAN+rVV10", "program": "dft", "energy_above_hull_meV_per_atom": 54, "magnetic_order": "ferromagnetic", "kind_of_order_is_decided_in_this_method": false}, "notes_on_the_results": {"notes": ["The conduction band comes within 0.02 eV of its bottom at Γ too.", "Electrons, whose edge lies at the zone-boundary point k = (0, 0, 1.5): 360 mₑ in the ab plane and 690 along c, with a harmonic mean of 430. Their band comes within 0.02 eV of that edge at Γ, where the gap counts as direct. Their density-of-states mass, that of one band with both spins which would hold as many carriers as all their valleys do, is 17.8 mₑ. At the edge's own wavevector, the next band of its spin lies 0.14 eV higher. Among the states within 0.1 eV of the edge, that vertical distance falls to about 0.09 eV. The other spin's edge lies about 0.80 eV higher.", "Holes, whose edge lies at Γ: 340 mₑ in the ab plane and 160 along c, with a harmonic mean of 250. Their density-of-states mass, that of one band with both spins which would hold as many carriers as all their valleys do, is 17.0 mₑ. At the edge's own wavevector, the next band of its spin lies 0.11 eV lower. Among the states within 0.1 eV of the edge, that vertical distance falls to about 0.07 eV. The other spin's edge lies about 0.93 eV lower.", "The gap of these bands, 1.93 eV, is well under HSE06's, 3.80, so their edges may be other states than the real ones, or have other shapes.", "The remaining notes are on the crystal's structure and ground state.", "The magnetic order is undecided, since the lowest states are too close to rank with confidence."], "on_the_method": {"known_error": "We have no test on magnets or on bands as narrow as its electrons' and holes', whose masses depend strongly on the functional, and whose real carriers often hop as small polarons."}}, "run_times": {"this_property": ["r²SCAN+rVV10 single point with band energies, 4 runs (12 atoms, 128 k-points, spin-polarised): from 61 s (bands at 35 k-points) to 2.3 min (bands at 320 k-points) on 16 vCPUs (Intel Xeon), summing to 5.7 min.", "BoltzTraP2, band interpolation and Boltzmann transport (12 atoms, 7 bands, 38 irreducible k-points): 6 s on 4 vCPUs (AMD EPYC).", "Together these used 92 vCPU-minutes."]}}